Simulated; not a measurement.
{"film": "amorphous Ga–Zn oxide (Ga:Zn = 1:2)", "defect": "one H in an oxygen vacancy", "series": "Single H atoms in oxygen vacancies in amorphous Ga–Zn oxide (Ga:Zn = 1:2), from site to site", "method": "Plane-wave PAW DFT in our DFT code, at the one k-point (¼, ¼, ¼) and at the film's own fixed lattice. r²SCAN found the structures, with the middle of a smooth cutoff at 330 eV in the searches and then at 540 eV. HSE06, DD-PBE0 and HISS are single points at those structures, at 510 eV. DD-PBE0 has 1/ε∞ = 0.302 of exact exchange, by the film's calculated ε∞, and HISS is a double range-separated hybrid. An even number of electrons was relaxed without spin, and then tested for a lower magnetic state in r²SCAN, but in the hybrids only at saddles with a narrow gap. \"HSE06, relaxed\" is no single point, but has each structure converged again in HSE06. At each charge DFT relaxed starting structures about the site, and for a full shell that stayed there a learned potential proposed more. The lowest form at the site was taken, which needn't be the lowest in the cell. Where hops were searched, it then settled, step by step, into any lower minimum that it reaches with its electrons kept, either over less than 0.2 eV or, if that minimum is no hop away, by a way no higher than its lowest hop. Values are for the settled form unless they say otherwise. Only forms with the H on metal were searched, and a hydroxyl beside trapped electrons may lie lower. Further electrons count as the defect's if a metal within 4.2 Å of the H has a good share of them, so their trap may be a new bond beside it. Some starts at −1 moved metals or an O by 1 to 3 Å to make room for one, and how fast such a form arises is unknown. The learned potential followed up only the first round of those starts, and only where that gave a new or lower form. A formation energy has the Fermi level at the conduction edge, counts O from ½O₂ and H from ½H₂ at rest, and has Kumagai and Oba's correction for a charge's images. A level (q/q′) is the Fermi level at which those charges tie. Levels are counted from the same method's conduction edge in the perfect cell, with its atoms at rest, so a negative one is in the gap and a positive one in the band. That edge is at Γ, from a 2×2×2 mesh. Electrons that spread over more than a quarter of the atoms are the band's, and give no value. Atoms' shares and charges, lengths and harmonic wavenumbers are r²SCAN's. A free energy adds the ideal gas and three modes for each atom that comes or goes, and no other change in the film's vibrations or edges. To see whether the glass itself had relaxed, each full shell's form was undone, with any missing O put back in the best of up to 25 holes. A form one hop away wasn't, and may include such a gain. It's the end of one of the lowest few hops, and others may end lower. In, Ga and Zn count as bonded to O within 2.65, 2.35 and 2.5 Å, and to H within 2.45, 2.2 and 2.25. A bond to O is broken or made if it passes that by 0.15 Å on both sides. Coordinates are in Å from the O, the vacant site, the H or the middle of two H.", "film's_making": "The film is modelled by 7 cubic, periodic and stoichiometric cells of 156 atoms, with no surface and no hydrogen of their own. A learned potential cooled each from a melt, at 30 K/ps from 1,900 to 700 K, at no pressure. Most compositions were cooled more slowly, but those like this one then tend to crystallise. 1 more of this film's cells was dropped for beginning to crystallise. r²SCAN relaxed the cells to zero pressure, though a cube keeps a shear stress of about 1 GPa, and aged them: it put a vacancy (neutral, and +2) or a proton at each O, or a hydride beside each metal atom, relaxed, undid that and relaxed again, and kept any form that was over 0.04 eV lower with no O–O or metal–metal bond. A wider search can still find lower ones. A sputtered or ALD film isn't made so, and its structure may differ.", "known_errors": "At 34 sites r²SCAN's search was repeated with twice the effort and another seed. Of their 60 forms, 49 kept their energy within 0.05 eV. Seven came out lower, by up to 0.4 eV (about 30% of r²SCAN's gap), and four higher, by up to 0.75. Forms in five compositions were relaxed again in cells eight times as large, in r²SCAN at the lower cutoff and with no new search. Some bare vacancies then gave their electrons to the band, and fell by 0.4 to 1.5 eV (30% of r²SCAN's gap or more), so the small cell can hold forms that a film wouldn't. They were all three neutral ones whose filled level lay within 0.3 eV of the conduction edge, three of 13 from there to 0.7, and seven of nine at +1 within 0.6, but none of 13 deeper forms. With electrons kept at the defect, 39 levels moved by 0.05 eV (root mean square; 4% of that gap), and 81 formation energies by 0.06, but 20 others, in which more than five atoms move over 0.5 Å, by 0.18 (15%). At the same structures, 16 r²SCAN levels differed in VASP by 0.04 eV, and 40 formation energies by 0.07 (root mean squares; 3 and 5% of the gap). From each method's conduction edge, 29 levels lay on average 0.57 eV higher in r²SCAN than in the RPA with G₀W₀'s edge, and 0.40 higher in HSE06 (19 and 14% of G₀W₀'s gap). DD-PBE0's and HISS's differed from the RPA's by 2 and 5% of it (root mean squares), though their gaps are 17% wider. Those tests were made before starts that rearrange the film were added at −1. With about twice the starts, that form's energy then stayed within 0.05 eV at 11 of 16 sites, fell at two, by up to 0.7 eV (about half of r²SCAN's gap), and rose at three, by up to 0.5. In cells eight times as large, 20 forms with two electrons trapped beside one H were relaxed again too. Five of the nine whose filled level lay over r²SCAN's conduction edge or within 0.3 eV of it gave them to the band, but none of 11 deeper ones. With their electrons kept, their levels moved by 0.05 eV (root mean square; 3% of r²SCAN's gap). ", "lab_check": "We found no measured thermodynamic level or formation energy of this defect in an amorphous film, so those and their trends with composition are unchecked. In crystalline ZnO, r²SCAN makes H on an O site a shallow donor, as is observed. Five of hydrogen's harmonic wavenumbers in crystalline ZnO and In₂O₃ were 5.3% from measured ones in r²SCAN (root mean square, with the stretches' anharmonicity taken out), which just misses our bar of 5%. This defect's two were 8% low and 5% high. HSE06's gap of amorphous InGaZnO₄ is 21% under measured ones, and DD-PBE0's and HISS's are 8 to 9% over.", "cell": {"atoms": "Ga24 Zn48 O84", "side_Å": 12.54, "film's_density_g/cm³": 5.14}, "site": "cell 6, site 147 (GaZn2), an O that was chosen at random, apart from its cell's others", "that_O_in_the_perfect_film": {"its_metals_(and_how_many_O_each_has)": "Ga at 1.81 Å (4 O), Zn at 1.94 Å (4 O), Zn at 1.96 Å (4 O)", "Bader_charge_e": -1.3, "electron's_potential_energy_over_the_mean_at_O_eV": 0.15, "atoms_within_3.5_Å_xyz": "O 0.00 0.00 0.00; Ga 0.64 -1.52 -0.74; Zn -0.16 0.48 1.87; Zn -1.86 0.50 -0.37; O -1.98 1.30 1.42; O 2.16 -1.76 0.28; O 1.06 -1.34 -2.57; O -0.68 -2.82 -1.05; O -2.93 -1.05 -0.38; O 2.72 1.60 0.25; Ga 3.15 -0.15 0.78; Zn -0.44 2.65 -1.97; O -2.21 1.89 -1.66; O 0.29 2.33 2.45; Zn 1.52 2.89 1.02; O -0.13 3.47 0.08; Ga -2.34 -2.56 0.48; O -0.34 -0.68 3.42"}, "cell's_gap_eV": {"r²SCAN": 1.54, "HSE06": 2.76, "DD-PBE0": 3.98, "HISS": 3.66, "HSE06, relaxed": 2.77}, "calculated_static_permittivity_in_the_correction": 10.6, "charges": [{"charge": "+1", "starting_structures": "28", "hydrogen_is": "H on metal", "hydrogen": [{"nearest_O_Å": 2.641, "its_metals": "Ga at 1.66 Å (3 O), Zn at 1.76 Å (3 O)", "Bader_charge_e": -0.44}], "from_the_chosen_site_Å": 0.31, "film's_change": {"furthest_move": "Zn by 1.35 Å", "move_over_0.5_Å": "1 Zn", "bonds_made": "1 Zn–O"}, "atoms_within_3.5_Å_xyz": "H 0.00 0.00 0.00; Ga 0.65 -1.26 -0.87; Zn -0.27 0.68 1.60; O 2.19 -1.47 0.12; O -2.00 1.51 1.17; O -0.61 -2.56 -1.25; O -2.77 -0.83 -0.69; O 1.07 -1.00 -2.67; O 2.68 1.76 0.03; O -0.28 -0.44 3.17; Ga -2.26 -2.32 0.25; Zn -3.13 1.00 -0.37; Ga 3.27 0.08 0.62; O 0.29 2.47 2.22", "H's_wavenumbers_cm⁻¹": [1644, 771, 592], "formation_energy_eV": {"r²SCAN": 3.71, "HSE06": 3.91, "DD-PBE0": 4.49, "HISS": 4.61, "HSE06, relaxed": 3.93}, "of_which_the_images'_correction_in_r²SCAN_eV": 0.13, "a_lower_form_one_hop_away": {"hop": "from H on metal to a hydroxyl", "barrier_in_r²SCAN_eV": 1.05, "formation_energy_eV": {"r²SCAN": 3.62, "HSE06": 3.79, "DD-PBE0": 4.42, "HISS": 4.7, "HSE06, relaxed": 3.8}}, "to_add_for_a_free_energy_eV": {"for its O, against 0.2 bar of O₂": {"100 °C": -0.39}, "for its H, against 0.05 bar of H₂": {"100 °C": 0.3, "250 °C": 0.42}, "note": "Those two gases can't be in equilibrium together. In H₂, water sets a far lower potential for O, which wasn't calculated."}}, {"charge": "0", "starting_structures": "9, of which 3 gave electrons to the conduction band", "hydrogen_is": "H on metal", "hydrogen": [{"nearest_O_Å": 2.529, "its_metals": "Zn at 1.61 Å (3 O), Zn at 1.75 Å (4 O)", "Bader_charge_e": -0.41}], "trapped_electrons": {"of_the_highest_filled_level": "Ga with 3 O has 22% (and gains 0.44 e), Zn with 3 O has 20% (and gains 0.28 e)", "closest_of_those_metals": "Ga–Zn at 2.61 Å, against 3.27 in the perfect film"}, "from_the_chosen_site_Å": 0.51, "film's_change": {"furthest_move": "O by 1.28 Å", "move_over_0.5_Å": "3 O, 1 Ga and 1 Zn", "bonds_broken": "1 Zn–O", "bonds_made": "2 Zn–O"}, "trapped_electrons'_Kohn–Sham_level_eV": {"r²SCAN": -0.77, "HSE06": -1.58, "DD-PBE0": -2.71, "HISS": -2.29, "HSE06, relaxed": -1.44}, "formation_energy_eV": {"r²SCAN": 4.68, "HSE06": 4.65, "DD-PBE0": 4.73, "HISS": 5.02, "HSE06, relaxed": 4.64}}, {"charge": "−1", "starting_structures": "52, of which 16 gave electrons to the conduction band, 2 trapped their charge elsewhere in the film and 5 went to another place or bonding", "hydrogen_is": "H on metal", "hydrogen": [{"nearest_O_Å": 2.472, "its_metals": "Zn at 1.60 Å (3 O), Zn at 1.76 Å (4 O)", "Bader_charge_e": -0.41}], "trapped_electrons": {"of_the_highest_filled_level": "Ga with 3 O has 21% (and gains 0.74 e), Zn with 3 O has 19% (and gains 0.45 e)", "closest_of_those_metals": "Ga–Zn at 2.38 Å, against 3.27 in the perfect film"}, "from_the_chosen_site_Å": 0.56, "film's_change": {"furthest_move": "O by 1.39 Å", "move_over_0.5_Å": "2 O, 1 Ga and 1 Zn", "bonds_broken": "1 Zn–O", "bonds_made": "2 Zn–O"}, "atoms_within_3.5_Å_xyz": "H 0.00 0.00 0.00; Zn -0.42 0.46 1.47; Zn -1.45 0.27 -0.97; O 1.74 -1.75 -0.15; O -0.12 -0.52 -2.43; O -2.19 1.23 0.85; Ga 2.77 -0.21 0.31; O 2.39 1.55 -0.24; Ga 0.90 -2.08 -1.82; O 0.01 2.32 2.00; O -0.64 -0.73 2.98; O -2.88 -1.01 -0.86; Zn 1.23 2.88 0.55; O 2.45 -0.16 2.11", "H's_wavenumbers_cm⁻¹": [1690, 1112, 397], "trapped_electrons'_Kohn–Sham_level_eV": {"r²SCAN": -0.52, "HSE06": -1.28, "DD-PBE0": -2.36, "HISS": -1.87, "HSE06, relaxed": -1.21}, "formation_energy_eV": {"r²SCAN": 4.47, "HSE06": 4.13, "DD-PBE0": 3.72, "HISS": 4.2, "HSE06, relaxed": 4.1}, "of_which_the_images'_correction_in_r²SCAN_eV": 0.13, "to_add_for_a_free_energy_eV": {"for its O, against 0.2 bar of O₂": {"100 °C": -0.39}, "for its H, against 0.05 bar of H₂": {"100 °C": 0.31}, "note": "Those two gases can't be in equilibrium together. In H₂, water sets a far lower potential for O, which wasn't calculated."}}], "level_(+1/−1)_from_the_conduction_edge_eV": {"r²SCAN": 0.38, "HSE06": 0.11, "DD-PBE0": -0.39, "HISS": -0.21, "HSE06, relaxed": 0.09}, "that_level_with_the_lower_forms_one_hop_away_eV": {"r²SCAN": 0.42, "HSE06": 0.17, "DD-PBE0": -0.35, "HISS": -0.25, "HSE06, relaxed": 0.15}, "stable_charge_at_the_conduction_edge,_before_any_hop": {"r²SCAN": "+1", "HSE06": "+1", "DD-PBE0": "−1", "HISS": "−1", "HSE06, relaxed": "+1"}, "those_methods_agree_on_it": false, "formation_energy_of_this_site's_vacancy_with_no_H,_before_any_settling_elsewhere,_by_charge_eV": {"+2": {"r²SCAN": 4.08, "HSE06": 4.48, "DD-PBE0": 5.62, "HISS": 5.71, "HSE06, relaxed": 4.51}, "0": {"r²SCAN": 3.67, "HSE06": 3.51, "DD-PBE0": 3.61, "HISS": 3.92, "HSE06, relaxed": 3.5}}, "energy_of_filling_it_from_H₂,_for_each_H,_with_electrons_at_the_conduction_edge_eV": {"from charge 0 to +1": {"r²SCAN": 0.05, "HSE06": 0.41, "DD-PBE0": 0.88, "HISS": 0.69, "HSE06, relaxed": 0.42}, "from charge +2 to +1": {"r²SCAN": -0.36, "HSE06": -0.57, "DD-PBE0": -1.13, "HISS": -1.1, "HSE06, relaxed": -0.59}}, "repeats": [{"method": "Exact exchange with RPA correlation in our DFT code, on r²SCAN's orbitals, with a screening cutoff of 200 eV and at the same k-point and structures. The program warns of so coarse a mesh, but in one InGaZnO₄ cell a 2×2×2 one moved a level and two barriers by under 0.01 eV (about 1% of a barrier). The gap and the edge are G₀W₀'s, on r²SCAN, with a 2×2×2 mesh and a screening cutoff of 100 eV, and the images' correction is r²SCAN's.", "cell's_gap_eV": 3.4, "level_(+1/−1)_from_the_conduction_edge_eV": -0.24}], "notes": ["At charge 0, the program warns of unconfirmed_state in r²SCAN, HSE06, DD-PBE0, HISS and relaxed HSE06."], "note_on_the_runs": "A run of rough relaxations has up to four, with the time of all and the steps of the longest.", "run_times": ["rough r²SCAN relaxations of a search, in our DFT code, 41 runs (156 atoms): 62 to 2,242 s each on 4 vCPUs (AMD EPYC, Intel Xeon).", "relaxations with a learned potential, and not DFT, 2 runs (156 atoms): 5 s each on one shared H100.", "r²SCAN relaxation and single point, in our DFT code, 4 runs (156 atoms): 169 to 1,513 s each on 8 vCPUs (AMD EPYC, Intel Xeon).", "single points in HSE06, DD-PBE0, HISS, with the search for lower states, in our DFT code, 4 runs (156 atoms): 39 to 145 s each on one H100.", "HSE06 relaxation and single point, in our DFT code, 4 runs (156 atoms): 21 to 74 s each on one H100.", "r²SCAN force constants by finite differences, in our DFT code, 3 runs (156 atoms): 197 to 478 s each on 8 vCPUs (AMD EPYC, Intel Xeon).", "the molecule O₂ in each method, in our DFT code (2 atoms): 43 s on one H200.", "the molecule H₂ in each method, in our DFT code (2 atoms): 42 s on one H200.", "single point with r²SCAN, then GW, in our DFT code (156 atoms): 41 s on one H100.", "single point with r²SCAN, then the RPA, in our DFT code, 2 runs (156 atoms): 76 to 79 s each on one H100.", "single points in r²SCAN, HSE06, DD-PBE0, HISS, with the search for lower states, in our DFT code (156 atoms): 105 s on one H100.", "single points in HSE06, with the search for lower states, in our DFT code (156 atoms): 33 s on one H100."]}